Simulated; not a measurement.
{"formula": "MgHf3Ru4", "space_group": "P4/mmm", "property": "optical response and colour of a metal", "method": {"name": "r²SCAN", "program": "dft", "known_error": "In our tests on 21 metals, its reflectance near 633 nm missed the measured one by 4 percentage points in the median, but by 19 to 28 in copper, TiN and AuAl₂, and in an earlier test by 38 in VN."}, "notes": ["The spectrum is that of independent particles, without local fields or spin–orbit coupling. The free electrons' damping isn't calculated, but taken as 0.1 eV. The transitions between bands are smeared by 0.1 eV, and their lifetimes, which would smooth peaks and dips, are left out.", "A reflectance is a flat surface's at normal incidence, and the colour is that of its mirror reflection in daylight. They and ε are means over polarisations. The film is free-standing and has that mean ε, and the sunlight is AM1.5G. The sphere is far smaller than the wavelength, and a value for a range is a mean over photon energy. The dip is the lowest clear local minimum from 390 to 750 nm, and its place is only rough.", "The lowest plasmon is taken as the first energy at which ε₁ rises through zero with an ε₂ under 2, or under 5 if that zero is sharp. The strongest peak of energy loss can lie far higher. Over 8 eV ε₁ often grazes zero, so the plasmon can be many eV wide, and another zero could have counted. Its energy hasn't been tested against measurement."], "structure": {"cell": {"a": 3.216, "c": 12.689}, "sites": [["Mg", "1a", 0, 0, 0], ["Hf", "1b", 0, 0, 0.5], ["Hf", "2g", 0, 0, 0.2418], ["Ru", "2h", 0.5, 0.5, 0.1258], ["Ru", "2h", 0.5, 0.5, 0.3747]], "relaxed_in": "r²SCAN", "starting_structure": "a calculated one from the Alexandria database"}, "values": {"unscreened_plasma_energy_of_free_electrons_eV": 5.3, "least_unscreened_plasma_energy_over_polarisations_eV": 5.16, "polarisation_of_plasmon_and_onset": "none, as they are those of the mean ε", "lowest_plasmon_eV": 12.87, "interband_onset_eV": null, "reflectance_percent": {"450 nm": 45, "550 nm": 47, "633 nm": 50, "650 nm": 49}, "permittivity_at_633_nm": {"ε1": 8.6, "ε2": 21}, "dip_in_reflectance": {"wavelength_nm": 460, "reflectance_percent": 44}, "interband_ε2": {"0.5 eV": 28, "0.75 eV": 13, "1 eV": 9.1, "1.25 eV": 11, "1.5 eV": 13, "2 eV": 21, "3 eV": 17, "5 eV": 11}, "colour_CIELAB": {"L*": 74, "a*": 2, "b*": 3, "C*": 3}, "sunlight_absorbed_by_an_opaque_piece_percent": 47, "daylight_through_a_10_nm_film_percent": 25, "width_of_hyperbolic_range_eV": 0.0, "absorption_of_a_small_sphere_in_water_um2_per_um3": {"400 to 700 nm": 11, "700 to 1350 nm": 7.7}, "mean_interband_ε2_from_800_to_2500_nm": 13}, "ground_state": {"method": "r²SCAN", "program": "dft", "energy_above_hull_meV_per_atom": 36, "magnetic_order": "none"}, "notes_on_the_results": {"notes": ["The free electrons' plasma energy is 5.30 eV (5.2 across c and 5.6 along c). The mean ε₁ first rises through zero at 1.22 eV, but with an ε₂ of 12 that is too damped to count as a plasmon. The lowest zero that is sharp, or has little loss, is the plasmon at 12.87 eV.", "Up to 8 eV, the mean ε₂ of the transitions between bands has a local peak of 21 at 2.0 eV. It is already over 1 at 0.3 eV, the lowest energy that is looked at, so no onset is given. A clear window, in which it stays under 1 just above the plasmon, is looked for only where the plasmon lies under 5 eV.", "At 633 nm, depending on the polarisation, it reflects 52% across c and 46% along c, a contrast of 6 points.", "Between 0.5 and 5 eV, a small sphere of it in water absorbs with its most prominent peak at 1.43 eV, where its cross-section for each volume is 9.3 μm² per μm³ and ε is −1.3 + 9.3i for the polarisation that absorbs most. By 5 eV that cross-section has risen further, to 47. The sphere's plasmon needs ε₁ near −3.5 and a small ε₂.", "From 1.13 eV to 1.46 eV, ε₁ is negative for one polarisation and positive for another, and that is the widest of several such stretches. But to count as hyperbolic it has to be larger in size than ε₂ in both, and no such range is 0.05 eV wide. Within that stretch it comes nearest at 1.31 eV, where ε is 7.2 + 14i across c and −5.4 + 10i along c."]}, "run_times": {"this_property": ["r²SCAN single point with independent-particle optics (8 atoms, 484 k-points, 242-point k-mesh for the optics, 152 bands, k·p interpolation between the k-points): 2.1 min on 4 vCPUs (AMD EPYC)."]}}